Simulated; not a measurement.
{"property": "binding energies and charge levels of a defect pair", "host": "silicon", "formula": "Si", "space_group": "Fd-3m", "defect": "an interstitial H next to an interstitial H", "symbol": "H_i–H_i", "method": "The defects' values and the gaps are calculated by DFT, and not measured. The main ones are the hybrid HSE06's, with r²SCAN's beside them where those were obtained. The program is the DFT code, a plane-wave PAW code, at 420 eV, with one mean-value k-point in each supercell. In every functional the cell is held at r²SCAN's lattice, and the host's sites and the distances between them are r²SCAN's. At each charge r²SCAN relaxed many starts in the small cell (sites, bonds made or broken, spins and random moves), and the best of those in the main cell. HSE06 then relaxed the best few at the charges that might be stable, with further starts where a carrier might settle on one atom. In the main cell the lowest states' energies add r²SCAN's change from that k-point to a 2×2×2 mesh. Charged cells have Kumagai and Oba's correction (Phys. Rev. B 89, 195205), by our own code, with the static permittivity. Band edges are the perfect crystal's in the same functional, a hybrid's from a coarse mesh plus r²SCAN's change to a fine one, and they aren't shifted to the measured gap. As a check of the size, r²SCAN's lowest structures were relaxed again in the large cell. There is no spin–orbit coupling, dispersion term or vibrational energy. Each run's spin is collinear and fixed. Open shells with no net spin were tried only on dangling bonds in a covalent crystal, or where some moments had turned over by themselves. Holes on separate anions were mostly tried only with parallel spins, so their net spin is undecided.", "known_error": "Against 60 measured levels of pairs, most of them in Si and none a deep one in an oxide, this method's HSE06 missed by 0.09 eV on average and by at most 0.42, so close levels or spins may be in the wrong order, and 14 of the 60 came out metastable or at or beyond a band's edge. Against 18 measured binding energies HSE06 missed by 0.21 eV on average and by at most 0.74, nearly always binding too strongly. Other functionals' values weren't checked against measurements. Levels in wide-gap oxides and nitrides are probably less sure, since they move with the share of exact exchange. The large cell moved about 95% of r²SCAN's levels and bindings by 0.09 eV or less, though it tends to move a layered host's further. Searching 61 defects again, with three times the random moves, found a lower state in HSE06 for 5 of them, by 0.2 to 0.5 eV, and at 7 of 183 stable charges.", "definitions": "The two parts are nearest neighbours of their kinds of site, and an interstitial lies beside its partner or on an atom beside it. A binding energy is the separate parts' energy less the pair's, so it's positive where they attract. At a fixed charge the parts share it in the cheapest way that their counted states allow, which may leave a hole (h⁺) or an electron (e⁻) to the crystal. At a given Fermi level each has its own stable charge, and electrons come and go at that level. A neutral defect is the lowest of its neutral state and its charged ones with their carriers given to the crystal, at the band's edge or self-trapped. Each charge has the lowest sites, shape and spin that were found for it, so a level may join states on unlike sites. Levels are thermodynamic. Stable charges, structures and unlabelled values are HSE06's. A level at or just beyond an edge is of a localised state, and may lie inside the real gap, above all where HSE06's is too narrow. Another functional's values are for the same charges, from its own valence band, and may lie outside its own gap. They're left out where no such state was obtained in it, or its lowest isn't counted. A state isn't counted if a carrier has over 30% of its weight spread on the far half of the atoms, so shallow, hydrogen-like levels are missing, and such a donor or acceptor shows as charged across the gap. Nor is one in which the host breaks down at an extreme charge, by joining its anions with more holes than the parts bring or by further atoms leaving their sites, though most that have a milder charge's shape do count, as do most pairs with v_O at +2. Such states weren't searched in full. A state's energy is its cell's less the perfect cell's, with its electrons exchanged at the valence band's top and no reservoir for its atoms. Its nearest atoms are in Å from its middle. An atom's moment is the spin in its share of the cell, which can be a neighbour's dangling bond's. A small v is a vacancy.", "notes_with_values_in_HSE06_unless_they_name_another_method": [], "band_gap_eV": {"HSE06": 1.14, "r2SCAN": 0.77}, "binding_energies": {"at_fixed_charge": [{"reaction": "H_i(-1) + H_i(+1) → H_i–H_i(0)", "binding_eV": {"HSE06": 2.02, "r2SCAN": 1.89, "r2SCAN_in_the_large_cell": 1.88}}], "by_fermi_level_in_HSE06": [{"fermi_level": "the valence band's top", "reaction": "H_i(+1) + H_i(+1) + 2 e⁻ → H_i–H_i(0)", "binding_eV": {"HSE06": 0.42}}, {"fermi_level": "mid-gap", "reaction": "H_i(+1) + H_i(+1) + 2 e⁻ → H_i–H_i(0)", "binding_eV": {"HSE06": 1.57}}, {"fermi_level": "the conduction band's bottom", "reaction": "H_i(-1) + H_i(-1) → H_i–H_i(0) + 2 e⁻", "binding_eV": {"HSE06": 1.32}}], "between_neutral_defects_in_HSE06": {"binding_eV": {"HSE06": 2.32}, "with_their_carriers_in_the_crystal": []}}, "stable_charges_in_HSE06": [0], "charge_transition_levels": [], "parts_alone": {"H_i": {"stable_charges_in_HSE06": [1, -1], "charge_transition_levels": [{"transition": "(+1/-1)", "above_valence_band_eV": {"HSE06": 0.8, "r2SCAN": 0.56, "r2SCAN_in_the_large_cell": 0.56}, "below_conduction_band_in_HSE06_eV": 0.35}], "levels_of_metastable_charges_between": [{"transition": "(+1/0)", "above_valence_band_eV": {"HSE06": 0.95, "r2SCAN": 0.62, "r2SCAN_in_the_large_cell": 0.59}, "below_conduction_band_in_HSE06_eV": 0.2}, {"transition": "(0/-1)", "above_valence_band_eV": {"HSE06": 0.64, "r2SCAN": 0.5, "r2SCAN_in_the_large_cell": 0.52}, "below_conduction_band_in_HSE06_eV": 0.5}]}}, "states": [{"method": "HSE06, with r²SCAN's change to the finer mesh in its energy", "charge": 2, "stable_for_fermi_levels_eV": null, "net_spin_μB": 0, "structure": "One H lies between the sites, with 2 Si at 1.59 to 1.61 Å. One H lies between the sites, with 2 Si at 1.59 to 1.61 Å. Those two atoms are 2.87 Å apart. Of the host's other atoms, these have drawn apart: Si–Si from 2.36 to 3.13 Å and Si–Si from 2.36 to 3.12 Å.", "energy_eV": {"HSE06": -29.761}, "of_which_Kumagai_Oba_correction_eV": 0.436}, {"method": "HSE06, with r²SCAN's change to the finer mesh in its energy", "charge": 0, "stable_for_fermi_levels_eV": [0.0, 1.14], "net_spin_μB": 0, "structure": "One H lies between the sites, with 1 H at 0.77 Å and 3 Si at 2.17 to 2.36 Å. One H lies between the sites, with 1 H at 0.77 Å and 4 Si at 2.19 to 2.60 Å. Those two atoms are 0.77 Å apart.", "energy_eV": {"HSE06": -30.505}, "of_which_Kumagai_Oba_correction_eV": 0, "nearest_atoms": ["H 0.38 -0.03 0.02", "H -0.38 0.03 -0.02", "Si 1.38 -1.39 1.39", "Si -1.37 1.38 1.39", "Si -1.37 -1.39 -1.38", "Si 1.38 1.38 -1.38", "Si -2.74 0.00 0.00", "Si 2.74 0.00 0.00", "Si 0.00 2.74 0.00", "Si 0.00 -2.74 0.00", "Si 0.00 0.00 -2.74", "Si 0.00 0.00 2.74"], "next_state_found": {"method": "HSE06, with r²SCAN's change to the finer mesh in its energy", "higher_by_eV": {"HSE06": 0.19}, "net_spin_μB": 0, "structure": "One H lies between the sites, with 1 Si at 1.50 Å. One H lies between the sites, with 1 Si at 1.53 Å. Those two atoms are 3.48 Å apart. Of the host's other atoms, these have drawn apart: Si–Si from 2.36 to 3.45 Å."}}], "search": {"charges_tried": [-2, -1, 0, 1, 2, 3, 4], "r2SCAN_relaxations_in_the_small_cell": 337, "r2SCAN_relaxations_in_the_main_cell": 37, "HSE06_relaxations": 5}, "host_crystal": {"lattice": "relaxed in r²SCAN", "primitive_cell_Å": ["0.0000 2.7221 -2.7221", "-2.7221 -2.7221 0.0000", "0.0000 2.7221 2.7221"], "atoms_Å": ["Si -2.0415 0.6805 -2.0416", "Si -0.6805 2.0416 2.0416"], "static_permittivity_in_r2SCAN_xx_yy_zz": [11.7, 11.7, 11.7], "supercells": {"small": {"atoms": 64, "nearest_image_Å": 10.9}, "main": {"atoms": 216, "nearest_image_Å": 16.3, "matrix": [[-3, -6, -3], [-3, 0, 3], [-3, 0, -3]], "k_point": [0.23, -0.23, -0.25]}, "large": {"atoms": 512, "nearest_image_Å": 21.8}}}, "run_times": ["search of many r²SCAN relaxations, four at a time, in the small cell, 9 runs (65 to 66 atoms): 294 to 935 s each on 16 vCPUs (AMD EPYC).", "r²SCAN relaxation, in the main cell, 38 runs: 70 to 568 s each on 8 vCPUs (AMD EPYC).", "HSE06 band edges, in the primitive cell (2 atoms): 7 s on 32 vCPUs (AMD EPYC).", "r²SCAN band edges, in the primitive cell, 2 runs (2 atoms): 6 to 14 s each on 32 vCPUs (AMD EPYC).", "HSE06 relaxation, in the main cell, 6 runs: 7 to 8 s each on one H100.", "r²SCAN single point, in the main cell on 2×2×2 k-points, 18 runs: 87 to 382 s each on 16 vCPUs (AMD EPYC, Intel Xeon).", "r²SCAN single point, in the main cell, 5 runs: 45 to 66 s each on 8 vCPUs (AMD EPYC).", "r²SCAN relaxation, in the large cell: 113 s on 32 vCPUs (AMD EPYC).", "r²SCAN relaxation, in the large cell, 2 runs: 7 to 9 s each on one H100."]}